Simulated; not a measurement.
{"formula": "CaPd2P2", "space_group": "I4/mmm", "property": "surface energy and work function", "of": {"face": "(1 0 1)", "terminations": ["Ca, with Pd at 0.95 Å beneath it as cut", "Pd, with P at 0.53 Å beneath it as cut"]}, "method": {"name": "r²SCAN on a slab", "program": "dft", "known_error": "In our r²SCAN tests, work functions were 0.2 eV too low on average and up to 0.7 (37 faces of 16 crystals), and five elements' mean surface energies within 21% of measurement; compounds' are untested."}, "notes": ["The surface stress is rough: in our test on one face of a metal, it went from 0.8 to 1.9 N/m with the mesh and the thickness.", "The cut breaks 18.3 Ca–P (3.12 Å), 18.3 Ca–Pd (3.19 Å), 9.2 Pd–P (2.47 Å) and 9.2 Pd–Pd (2.93 Å) bonds per nm², for the two new faces together.", "The slab's two sides differ, so its energy and stress are their means, and any pair of numbers is in the order of the terminations.", "The slab is bare and stoichiometric. A learned potential (PET-OMat) chose its cut and starting positions, from which r²SCAN relaxed it, with its middle held. A reconstruction may have been missed, and no other thickness was tried."], "caution": "The crystal's structure or ground state is in some doubt; see the notes after the results.", "values": {"mean_surface_energy_J_per_m2": 1.05, "work_function_eV": [1.93, 4.85], "mean_tensile_surface_stress_averaged_over_directions_N_per_m": 0.9, "outer_atoms_move_out_from_slab_middle_A": [{"Ca": -0.28}, {"Pd": -0.37}]}, "structure": {"cell": {"a": 4.143, "c": 9.705}, "sites": [["Ca", "2a", 0, 0, 0], ["Pd", "4d", 0, 0.5, 0.25], ["P", "4e", 0, 0, 0.3884]], "relaxed_in": "r²SCAN", "starting_structure": "a calculated one from the Materials Project", "slab": {"atoms": 20, "thickness_A": 15.2, "surface_cell": {"a": 4.14, "b": 5.67, "gamma": 111.4}}}, "ground_state": {"method": "r²SCAN", "program": "dft", "energy_above_hull_meV_per_atom": 0, "magnetic_order": "none"}, "notes_on_the_results": {"notes": ["Another cut of this face gives 1.02 J/m².", "The remaining notes are on the crystal's structure and ground state.", "Learned potentials relaxed some other structures of this formula and put them higher, and DFT didn't calculate them, so one may still be lower."]}, "run_times": {"this_property": ["The learned potential PET-OMat, first guess at the structure, which DFT may not use (5 atoms): 11 s on 4 vCPUs (AMD EPYC).", "The learned potential PET-OMat, screening and relaxations of candidate slabs, 3 runs (at most 112 atoms): from 32 s (1 face) to 2.1 min (12 faces) on 16 vCPUs (AMD EPYC), summing to 3.2 min.", "r²SCAN relaxation in a fixed cell, 5 runs (cell with vacuum): from 13 s (15 atoms, 81 k-points, 5 steps) to 62 s (40 atoms, 35 k-points, 5 steps) on 16 vCPUs (AMD EPYC), summing to 3.3 min.", "r²SCAN single point, 6 runs: from 21 s (10 atoms, 1,400 k-points) to 69 s (40 atoms, 70 k-points, cell with vacuum) on 16 vCPUs (AMD EPYC), summing to 4.3 min.", "r²SCAN single point, 4 runs: from 15 s (5 atoms, 14×14×14 k-mesh) to 57 s (5 atoms, 2,600 k-points) on 4 vCPUs (AMD EPYC), summing to 2.5 min.", "Together these used 3.1 vCPU-hours.", "These runs were for 5 cuts of its faces together."]}}